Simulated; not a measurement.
{"formula": "Pr2Mn3Cu9P7", "space_group": "P-6", "property": "relaxed structure and formation energy", "method": {"name": "r²SCAN", "program": "our DFT code", "known_error": "On magnetic metals in our tests, it missed measured formation enthalpies by 0.08 eV per atom and volumes by 2% on average. Its competing phases and elements may have used any of our builds. Put on one zero, their energies agreed within 0.13 meV per atom in nine of ten, but about one magnetic run in fifty ended in another state."}, "notes": ["A learned potential took the relaxation's first steps, and DFT finished it. No distortion of lower symmetry was looked for, except any that an order of spins or orbitals brings, so the crystal may be unstable against one.", "The hull is built from a list of measured and predicted phases of these elements, in the same method. Most of those were relaxed by a learned potential and then loosely by DFT, which in a few left the potential's cell as it was.", "The states at the Fermi level are averaged over about 0.1 eV.", "A label such as Pr1 counts that element's sites, in the structure's order.", "Our list of phases has no other structure of this formula, so none was compared.", "Pr is calculated as trivalent, with its 4f electrons held in the core, so their moment and levels are left out. Its PAW file is pslibrary's, regenerated with an added f projector that was set by agreement with VASP.", "Holding 4f in the core leaves false steps in formation energy from one lanthanide to the next. The energy above the hull mostly cancels these steps. A frozen 4f shell overstates the lanthanides' contraction.", "r²SCAN can give a metal moments that are too large, or that the real one lacks, and can choose the wrong order."], "caution": "Some of these results are doubtful; see the notes after them.", "structure": {"cell": {"a": 9.583, "c": 3.861}, "sites": [["Pr", "1a", 0, 0, 0], ["Pr", "1d", "1/3", "2/3", 0.5], ["Mn", "3j", 0.4486, 0.2106, 0], ["Cu", "3j", 0.0925, 0.7155, 0], ["Cu", "3k", 0.0392, 0.2828, 0.5], ["Cu", "3k", 0.5061, 0.4528, 0.5], ["P", "1f", "2/3", "1/3", 0.5], ["P", "3j", 0.0763, 0.4497, 0], ["P", "3k", 0.252, 0.2159, 0.5]], "relaxed_in": "r²SCAN", "before_relaxation": {"source": "a measured one from the Crystallography Open Database", "space_group": "P-6", "cell": {"a": 9.647, "c": 3.851}, "sites": [["Pr", "1a", 0, 0, 0], ["Pr", "1d", "1/3", "2/3", 0.5], ["Mn", "3j", 0.4455, 0.2082, 0], ["Cu", "3j", 0.0941, 0.7186, 0], ["Cu", "3k", 0.0423, 0.2844, 0.5], ["Cu", "3k", 0.504, 0.4518, 0.5], ["P", "1f", "2/3", "1/3", 0.5], ["P", "3j", 0.0803, 0.4555, 0], ["P", "3k", 0.2485, 0.2106, 0.5]]}}, "values": {"formation_energy_eV_per_atom": -0.566, "energy_above_hull_meV_per_atom": 0, "band_gap_eV": 0.0, "states_at_fermi_level_per_eV_per_atom": 0.09, "unenhanced_sommerfeld_coefficient_mJ_per_K2_per_mol_of_atoms": 0.21, "density_g_per_cm3": 6.68, "volume_Å3_per_atom": 14.62, "magnetic_order_without_4f_moments": "ferrimagnetic", "kind_of_order_is_decided_in_this_method": false, "net_moment_without_4f_moments_μB_per_formula_unit": 4.8, "dimensions_of_bonding": 3, "is_polar": false, "nearest_neighbours_Å": {"Cu–P": 2.33, "Mn–P": 2.47, "Pr–P": 2.97}, "neighbours": {"Pr1": "6 P at 2.97 Å, 9 Cu (6 at 3.19 and 3 at 3.26 Å), 3 Mn at 3.73 Å and 2 Pr at 3.86 Å [PrP₆ trigonal prism; 3 more P at 3.99 Å]", "Pr2": "6 P at 3.00 Å, 12 Cu (9 at 3.22 and 3 at 3.33 Å) and 2 Pr at 3.86 Å [PrP₆ trigonal prism; 3 more P at 3.99 Å]", "Mn": "5 P (1 at 2.47, 2 at 2.65 and 2 at 2.72 Å), 7 Cu at 2.74 to 2.94 Å and 2 Mn at 3.14 Å", "Cu1": "4 P (2 at 2.39, 1 at 2.42 and 1 at 2.47 Å), 4 Cu (2 at 2.69 and 2 at 2.82 Å), 1 Mn at 2.74 Å and 3 Pr (2 at 3.22 and 1 at 3.26 Å) [CuP₄ tetrahedron]", "Cu2": "4 P (1 at 2.41 and 3 at 2.42 Å), 3 Cu (1 at 2.58 and 2 at 2.82 Å), 2 Mn at 2.94 Å and 3 Pr (2 at 3.19 and 1 at 3.33 Å) [CuP₄ tetrahedron, angles 106 to 113°]", "Cu3": "4 P (1 at 2.33, 1 at 2.36 and 2 at 2.44 Å), 3 Cu (1 at 2.58 and 2 at 2.69 Å), 4 Mn (2 at 2.85 and 2 at 2.88 Å) and 1 Pr at 3.22 Å [CuP₄ tetrahedron, angles 98 to 114°]", "P1": "3 Cu at 2.33 Å and 6 Mn at 2.65 Å [PCu₃Mn₆ tricapped trigonal prism]", "P2": "6 Cu (3 at 2.42, 2 at 2.44 and 1 at 2.47 Å), 1 Mn at 2.47 Å and 2 Pr at 3.00 Å", "P3": "5 Cu at 2.36 to 2.42 Å, 2 Mn at 2.72 Å and 2 Pr at 2.97 Å"}, "lowest_mixture_of_other_formulas": [{"formula": "PrCu4P2", "space_group": "Pnnm", "share_of_atoms": 0.667, "formation_energy_eV_per_atom": -0.589, "structure_is_from": "the Materials Project"}, {"formula": "MnP", "space_group": "Pnma", "share_of_atoms": 0.238, "formation_energy_eV_per_atom": -0.558, "structure_is_from": "the Materials Project"}, {"formula": "MnCu2P", "space_group": "I4_1/amd", "share_of_atoms": 0.095, "formation_energy_eV_per_atom": -0.297, "structure_is_from": "our own calculations"}], "energy_above_that_mixture_meV_per_atom": -12}, "measured": ["Measured at 173 K: a = 9.647 Å and c = 3.851 Å (Stoyko et al., Inorganic Chemistry, 2013; COD 4333627). The relaxed volume is 1.1% smaller. In the measured cell, the relaxed fractional coordinates put every atom within 0.05 Å of its measured place.", "Measured: volume 14.78 Å³/atom (173 K, diffraction)."], "notes_on_the_results": {"notes": ["Through its 6 P, Pr1 shares faces with 2 Pr, edges with 3 Mn and 9 Cu, and corners with 6 Mn and 12 Cu. Through its 6 P, Pr2 shares faces with 2 Pr, edges with 12 Cu, and corners with 6 Mn and 12 Cu. Through its 5 P, Mn shares edges with 1 Pr, 4 Mn and 7 Cu, and corners with 4 Pr, 4 Mn (Mn–P–Mn 140°) and 8 Cu. Through its 4 P, Cu1 shares edges with 3 Pr, 1 Mn and 4 Cu, and corners with 2 Pr, 4 Mn and 10 Cu (Cu–P–Cu 108 to 131°). Through its 4 P, Cu2 shares edges with 3 Pr, 2 Mn and 3 Cu, and corners with 2 Pr, 2 Mn and 12 Cu (Cu–P–Cu 106 to 146°). Through its 4 P, Cu3 shares edges with 1 Pr, 4 Mn and 3 Cu, and corners with 4 Pr, 2 Mn and 10 Cu (Cu–P–Cu 104 to 146°).", "The formation energy is relative to double hcp Pr, antiferromagnetic δ-Mn (lower in r²SCAN than its usual form), fcc Cu and black P (measured enthalpies usually start from red P or else from white P, which lies higher).", "The relaxed crystal is itself among the listed phases, one from the Materials Project, and the Materials Project or the COD lists a sample in its space group.", "The magnetic order is undecided, since the lowest states are too close to rank with confidence.", "A non-collinear magnetic order, of which none was calculated, is likely to be lower.", "In its magnetic order, a distortion shifts atoms by up to 0.03 Å, which is averaged out in the structure that is given."]}, "run_times": {"relaxation_and_ground_state": ["The learned potential PET-OMat, first guess at the structure, which DFT may not use (21 atoms): 10 s on 4 vCPUs (AMD EPYC).", "Our DFT code, r²SCAN single point (21 atoms, 54 k-points, spin-polarised): 50 s on 4 vCPUs (AMD EPYC).", "Our DFT code, r²SCAN single point, 12 runs (spin-polarised): from 16 s (21 atoms, 160 k-points, light settings) to 3.1 min (42 atoms, 234 k-points) on 16 vCPUs (AMD EPYC), summing to 15 min.", "Our DFT code, r²SCAN relaxation, 3 runs (spin-polarised): from 50 s (21 atoms, 160 k-points, 6 steps) to 2.5 min (42 atoms, 72 k-points, 5 steps) on 16 vCPUs (AMD EPYC), summing to 4.8 min.", "Our DFT code, r²SCAN single point with band energies (21 atoms, 468 k-points, bands at 216 k-points, spin-polarised): 3.1 min on 16 vCPUs (AMD EPYC).", "Together these used 6.1 vCPU-hours."]}}